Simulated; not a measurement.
{"formula": "PaSiO4", "space_group": "I4_1/amd", "property": "magnetic ordering temperature, exchange couplings and magnons", "method": {"name": "r²SCAN fit to collinear orders' energies, with a classical Monte Carlo", "program": "The DFT code and UppASD 6.0.2", "known_error": "Our tests had too few crystals with such spins to give its error."}, "notes": ["These values belong to the calculated collinear order, which may well not be the real one, and another order would have others.", "The Curie–Weiss temperature is much rougher than an ordering temperature, and can have the wrong sign where couplings compete.", "With the same couplings, quantum spins S would have mean-field and Curie–Weiss temperatures (S + 1)/S times as large as these classical ones.", "The remaining notes are on the crystal's structure and ground state.", "Few compounds of Pa have been made, so a missing competing phase is likelier than usual.", "A partly filled 5f shell has several states in r²SCAN, and a calculation can end in one that is up to 0.1 eV per atom above the lowest, with another gap and another ranking of the magnetic orders.", "r²SCAN puts the filled 5f levels of protactinium too high and the empty ones too low, so the real gap may be much wider than r²SCAN's, as it was by 1.5 to 2 eV in our tests of three dioxides.", "r²SCAN can choose the wrong magnetic order, or give one to a crystal that really has none."], "caution": "Some of these results are doubtful; see the notes after them.", "structure": {"origin_choice": 2, "cell": {"a": 7.05, "c": 6.314}, "sites": [["Pa", "4a", 0, 0.75, 0.125], ["Si", "4b", 0, 0.25, 0.375], ["O", "16h", 0, 0.0719, 0.2089]], "relaxed_in": "r²SCAN", "starting_structure": "a guess, made by putting other elements into another crystal's structure, and relaxing or resizing it with learned potentials"}, "values": {"neel_temperature_K": null}, "ground_state": {"method": "r²SCAN", "program": "dft", "energy_above_hull_meV_per_atom": 13, "magnetic_order": "antiferromagnetic"}, "notes_on_the_results": {"notes": ["Those differ slightly, which adds to the error of any difference between the runs, and can by itself fail a check.", "The fit is too poor for any of the figures below to be given as a value. Such a misfit comes from couplings of more than two spins, from orbitals that are filled differently in different orders, or from longer couplings than could be fitted.", "The couplings are from the energies of collinear orders, with the relaxed crystal held. 12 runs were made, in cells of up to 24 atoms, of which 1 is left out, for moments that changed their sizes or directions. The k-meshes have 54 to 125 points.", "They are fitted to E = −Σ J e·e over pairs of unit vectors, so a positive J favours parallel spins. There are 5 couplings, out to 7.1 Å, which take in those of longer bonds. Of the couplings, 4 are too small to tell from none, and taken as none. The fit misses the energies by 3.1 meV per spin, where those energies span 12 meV per spin. The spins are Pa 1.0 μB, by the orders' net moments. Spin–orbit coupling is left out, and the functional describes the f moments of Pa badly, so what follows may be far from the truth.", "The chief couplings in meV, each with the first atom's number of such neighbours and how their spins lie: Pa–Pa +1.92 (4 at 3.86 Å, half opposed).", "All of one atom's couplings add up to: Pa 0.00 meV. In such a sum each counts as positive where it favours this order. In the model, parallel spins lie 3.8 meV per spin below this order, with the structure held.", "Cooled in UppASD, the model ends in another collinear order, 3.8 meV per spin below this order. In that state the Pa–Pa pairs at 3.86 Å that are opposed in this order have a mean cosine of +1.00. The gain is under twice what the fit misses its own energies by, so it doesn't show which state is really lower.", "In a classical Monte Carlo (UppASD) the cooled state orders at 19 K, against 30 K in mean field. That state isn't the collinear order that was calculated. The Curie–Weiss temperature is +30 K for these classical spins.", "The remaining notes are on the crystal's structure and ground state.", "The ground state's moments on protactinium are the spins alone, without the orbital moments that spin–orbit coupling brings. The real moments on protactinium, and their order, may be quite different, or they may vanish."]}, "run_times": {"this_property": ["r²SCAN single point, 7 runs (24 atoms, spin-polarised): from 14 s to 52 s (both of those: 63 k-points) on 16 vCPUs, summing to 3.1 min.", "r²SCAN single point, 4 runs (spin-polarised): from 22 s (12 atoms, 5×5×5 k-mesh) to 38 s (24 atoms, 54 k-points) on 4 vCPUs (Intel Xeon), summing to 1.9 min.", "r²SCAN single point (24 atoms, 54 k-points, spin-polarised): 4.5 min on 4 vCPUs (Intel Xeon).", "UppASD, classical Heisenberg Monte Carlo temperature scan with the model's ground state (4 spins and 8 couplings per cell, supercells of some thousands of spins): 26 s on 16 vCPUs (AMD EPYC).", "Together these used 83 vCPU-minutes."]}}